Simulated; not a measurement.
{"formula": "TiSb(PO4)3", "space_group": "R3c", "property": "orbital make-up of the electronic states", "method": {"name": "r²SCAN, with Löwdin's projections of the states", "program": "our DFT code", "known_error": "In our tests on 61 crystals, our DFT code and VASP agreed within 0.05 eV on a centre and 1 point on a share nine times in ten, but another choice of orbitals often changes a share by 10 to 60% of itself, and typically moves a centre by 0.1 eV, or by 0.3 for an early metal's d and 0.7 for a metal's p."}, "notes": ["Our DFT code projects the states on free atoms' orbitals, made orthogonal by Löwdin's method, and our own script averages over energy, so counts and shares are approximate.", "A shell's centre is the mean energy of the middle 80% of its filled states, over all its element's atoms, and its marks are the means around their 10% and 90% points. Its count includes its share of the bonds, so a formally empty shell has one too.", "What a shell has below the lowest energy that is counted, as in the 2s bands of N, O and F, is left out, so its count can be short.", "Energies are from the valence-band top, and states are counted down to −12 eV, or −17 for Sb 5s. A shell may have gaps between its marks, so its centre is a mean and needn't be a level. Weight in a distant band can pull a mark far out, and the centre too.", "The shares of the highest filled and the lowest empty state are means over any states that are degenerate with them. Those within 0.3 eV can differ, since a flatter band nearby can outweigh that state.", "The rest of the states lies in shells that aren't named, such as most elements' outer s, or in no orbital, as between the atoms. Most metals' empty p shells aren't projected on, so their neighbours' counts and shares take in part of that weight.", "These states are calculated without spin–orbit coupling, which would split Sb 5p.", "The remaining notes are on the crystal's structure and ground state.", "In a wide-gap oxide of Ti, V, Nb, Ta, Mo or W, the gap in r²SCAN is typically 0 to 15% below the measured edge of absorption, by our tests."], "structure": {"cell": {"a": 8.542, "c": 21.921}, "sites": [["Ti", "6a", 0, 0, 0.0019], ["Sb", "6a", 0, 0, 0.2169], ["P", "18b", 0.0498, 0.3804, 0.277], ["O", "18b", 0.0246, 0.1951, 0.555], ["O", "18b", 0.0323, 0.1926, 0.2715], ["O", "18b", 0.1679, 0.4568, 0.3351], ["O", "18b", 0.1623, 0.4682, 0.6204]], "relaxed_in": "r²SCAN", "starting_structure": "a calculated one from the Materials Project"}, "values": {"filled_shells": {"Ti 3d": {"electrons_per_atom": 1.9, "centre_eV": -3.94, "lower_mark_eV": -7.1, "upper_mark_eV": -1.4}, "Sb 5s": {"electrons_per_atom": 0.6, "centre_eV": -10.64, "lower_mark_eV": -11.6, "upper_mark_eV": -5.8}, "Sb 5p": {"electrons_per_atom": 1.1, "centre_eV": -7.18, "lower_mark_eV": -9.2, "upper_mark_eV": -3.1}, "P 3p": {"electrons_per_atom": 1.0, "centre_eV": -5.35, "lower_mark_eV": -7.7, "upper_mark_eV": -2.4}, "O 2p": {"electrons_per_atom": 5.0, "centre_eV": -3.03, "lower_mark_eV": -7.2, "upper_mark_eV": -0.6}}, "shares_within_0.3_eV_of_the_valence_band_top_percent": {"O 2p": 98, "the rest": 1}, "shares_within_0.3_eV_of_the_conduction_band_bottom_percent": {"Ti 3d": 78, "O 2p": 14, "P 3p": 3, "Sb 5s": 1, "the rest": 4}, "shares_of_the_highest_filled_state_percent": {"O 2p": 99, "the rest": 1}, "shares_of_the_lowest_empty_state_percent": {"Sb 5s": 35, "Ti 3d": 18, "O 2p": 15, "P 3p": 7, "the rest": 25}}, "ground_state": {"method": "r²SCAN", "program": "our DFT code", "energy_above_hull_meV_per_atom": 0, "magnetic_order": "none"}, "run_times": {"this_property": ["Our DFT code, r²SCAN single point with density of states (34 atoms, 4×4×4 k-mesh, 8×8×8 k-mesh for the density of states): 72 s on 16 vCPUs (AMD EPYC)."]}}